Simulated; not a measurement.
{"formula": "Ag4CdGe2S7", "space_group": "Cc", "property": "Pockels effect", "method": {"name": "r²SCAN perturbation theory for χ⁽²⁾, the Raman tensors, the Born charges and the vibrations at Γ, in a clamped cell at 0 K and at low optical frequency", "program": "The DFT code, with our own scripts for combining those by Veithen, Gonze and Ghosez's formula", "known_error": "In our tests on three crystals whose gaps in r²SCAN are under 1.5 eV, CdSe's r was 0.9 times the measured one, GaAs's 1.4 times, and CuCl's had the wrong sign."}, "notes": ["r is in Voigt's notation, with x along a, y along b and z normal to both. Symmetry gives the entries that aren't listed, and all change sign in the inverted crystal.", "Each largest value is over all polarisations of the light and directions of the field. The field's sense, which isn't given, is the one that makes r positive, and its parts' signs follow that.", "A field E changes the refractive index n by −n³rE/2.", "The electrons' and the ions' parts are given for the six largest entries only.", "The remaining notes are on the crystal's structure and ground state.", "r²SCAN puts Cu's and Ag's filled d levels too high, so such a compound's gap is typically 0.6 to 1.1 eV too narrow, and can close."], "structure": {"cell": {"a": 17.568, "b": 6.834, "c": 10.588, "beta": 93.36}, "sites": [["Ag", "4a", 0, 0.1178, 0], ["Ag", "4a", 0.0683, 0.2998, 0.3547], ["Ag", "4a", 0.2182, 0.3148, 0.0744], ["Ag", "4a", 0.2752, 0.1703, 0.4543], ["Cd", "4a", 0.4275, 0.1697, 0.1657], ["Ge", "4a", 0.138, 0.1799, 0.711], ["Ge", "4a", 0.349, 0.3279, 0.7849], ["S", "4a", 0.046, 0.3245, 0.8143], ["S", "4a", 0.1098, 0.1252, 0.1656], ["S", "4a", 0.1636, 0.3421, 0.5412], ["S", "4a", 0.2445, 0.1722, 0.8571], ["S", "4a", 0.3185, 0.3591, 0.2557], ["S", "4a", 0.3895, 0.1852, 0.6127], ["S", "4a", 0.4398, 0.2917, 0.9379]], "relaxed_in": "r²SCAN", "starting_structure": "a calculated one from the Materials Project"}, "values": {"largest_r_pm_per_V": 5.08, "largest_n3r_pm_per_V": 92.2, "largest_n3r_over_the_permittivity_along_the_field_pm_per_V": 8.7, "of_the_largest_r": {"light_polarised": "at θ = 63° from z and φ = 0° from x", "field": "at θ = 52° from z and φ = 0° from x", "electrons_part_pm_per_V": 3.94, "ions_part_pm_per_V": 1.14, "clamped_permittivity_along_the_field": 10.6, "vibrations_that_give_most": [{"frequency_cm-1": 209, "part_pm_per_V": 0.57, "kinetic_energy": "84% on S and 10% on Ag"}]}, "r_pm_per_V": {"r13": -3.23, "r21": 3.21, "r51": -3.01, "r33": 2.83, "r62": 2.27, "r11": -1.85, "r42": 1.74, "r23": 1.61, "r53": -1.4, "r31": -0.59}, "electrons_parts_pm_per_V": {"r13": -1.8, "r21": 1.37, "r51": -1.74, "r33": 1.73, "r62": 1.29, "r11": -2.83}, "ions_parts_pm_per_V": {"r13": -1.42, "r21": 1.84, "r51": -1.26, "r33": 1.1, "r62": 0.98, "r11": 0.98}, "refractive_indices_for_light_polarised": {"along b": 2.535, "at θ = 44° from z and φ = 180° from x": 2.553, "at θ = 46° from z and φ = 0° from x": 2.634}}, "ground_state": {"method": "r²SCAN", "program": "dft", "energy_above_hull_meV_per_atom": 4, "magnetic_order": "none"}, "notes_on_the_results": {"notes": ["The electrons' response keeps r²SCAN's own gap, which is about 1.2 eV on its k-mesh, though a mesh can miss the band edges. The cell is clamped, as above its acoustic resonances, so the part that a piezoelectric strain adds is left out.", "The product n³r is largest for about the same light and field as r.", "The ratio of n³r to the clamped permittivity along the field is largest for about the same light and field as r."]}, "run_times": {"this_property": ["r²SCAN DFPT Raman tensors and χ⁽²⁾ with their ground state (28 atoms, 48 k-points, 320-point k-mesh for the density and further k-points of its own for the field's response): 29 min on 32 vCPUs (AMD EPYC).", "r²SCAN DFPT Γ-point phonons, permittivity and Born charges with their ground state (28 atoms, 45 k-points, 144-point k-mesh for the density and further k-points of its own for the field's response): 17 min on 16 vCPUs (AMD EPYC).", "Together these used 20 vCPU-hours."]}}